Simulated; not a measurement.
{"formula": "Pu2O3", "space_group": "Ia-3", "property": "relaxed structure and formation energy", "method": {"name": "r²SCAN+U (U = 1 eV on Pu)", "program": "dft", "known_error": "On 18 oxides and halides of Np and Pu in our tests, each left out of the fit of its elements' energies, it missed measured formation enthalpies by 0.04 eV per atom on average, but, partly against estimated enthalpies, it put some halides 0.05 to 0.27 too low."}, "notes": ["A learned potential took the relaxation's first steps, and DFT finished it. No distortion of lower symmetry was looked for, except any that an order of spins or orbitals brings, so the crystal may be unstable against one.", "The values with spin–orbit coupling rest on a further run, with no atom moved and the spins started along c. All the others leave it out.", "The hull is built from a list of measured and predicted phases of these elements, in the same method. Most of those were relaxed by a learned potential and then loosely by DFT, which in a few left the potential's cell as it was.", "The energies of the metals with a U, and of O₂, F₂ and Cl₂, each have a shift that is fitted to measured formation enthalpies.", "The density takes Pu's mass number as 244.", "A label such as Pu1 counts that element's sites, in the structure's order.", "The formation energy is relative to Pu's fitted energy and O₂'s fitted energy.", "The moments on plutonium are the spins alone, without the orbital moment, which opposes the spin and is usually as large or larger. The real moments on plutonium, and their order, may be quite different, or they may vanish. With five 5f electrons plutonium's real moment is about 1 μB at most, and with six it is zero, so a larger spin here doesn't mean a larger real moment.", "Plutonium has no stable isotope, so this crystal is radioactive.", "The formation energy isn't corrected for spin–orbit coupling.", "In our tests on NpO₂ and PuO₂, the gap in r²SCAN+U was 0.9 to 1.4 eV too narrow (against the measured gaps in McCleskey et al., J. Appl. Phys. 113, 013515, 2013).", "With spin–orbit coupling a gap in r²SCAN+U is usually too narrow, so it needn't be nearer the real one than the gap without.", "r²SCAN+U can choose the wrong magnetic order, or give one to a crystal that really has none."], "caution": "Some of these results are doubtful; see the notes after them.", "structure": {"cell": {"a": 11.058}, "sites": [["Pu", "8a", 0, 0, 0], ["Pu", "24d", 0.2767, 0, 0.25], ["O", "48e", 0.1019, 0.1377, 0.6306]], "relaxed_in": "r²SCAN+U (U = 1 eV on Pu)", "before_relaxation": {"source": "a calculated one from the Materials Project", "space_group": "Ia-3", "cell": {"a": 10.969}, "sites": [["Pu", "8a", 0, 0, 0], ["Pu", "24d", 0.273, 0, 0.25], ["O", "48e", 0.1037, 0.1367, 0.6295]]}}, "values": {"formation_energy_eV_per_atom": -3.511, "energy_above_hull_meV_per_atom": 0, "band_gap_eV": 0.57, "gap_is_direct": false, "least_direct_gap_eV": 0.64, "density_g_per_cm3": 10.53, "volume_Å3_per_atom": 16.9, "magnetic_order": "ferromagnetic", "kind_of_order_is_decided_in_this_method": true, "net_moment_μB_per_formula_unit": 10.0, "band_gap_with_spin_orbit_eV": 0.41, "dimensions_of_bonding": 3, "is_polar": false, "nearest_neighbours_Å": {"Pu–O": 2.33}, "neighbours": {"Pu1": "6 O at 2.38 Å [PuO₆ octahedron, angles 78 to 102°]", "Pu2": "6 O (2 at 2.33, 2 at 2.38 and 2 at 2.42 Å)", "O": "4 Pu (1 at 2.33, 2 at 2.38 and 1 at 2.42 Å)"}, "shortest_distances_of_other_pairs_Å": {"Pu–Pu": 3.71}, "lowest_mixture_of_other_formulas": [{"formula": "Pu7O12", "space_group": "R-3", "share_of_atoms": 0.76, "formation_energy_eV_per_atom": -3.557, "structure_is_by_analogy": true}, {"formula": "PuO", "space_group": "R-3m", "share_of_atoms": 0.24, "formation_energy_eV_per_atom": -2.841, "structure_is_from": "the Materials Project"}], "energy_above_that_mixture_meV_per_atom": -126}, "measured": ["Measured: density 10.2 g/cm³ (bcc).", "Measured: density 10.2 g/cm³ (cubic, theoretical density).", "Measured: density 10.2 g/cm³ (cubic, theoretical (fully dense)).", "Measured on Pu2O3 (beta, P-3m1): formation enthalpy -3.5558 eV/atom.", "Measured on Pu2O3 (P-3m1): formation enthalpy -1656 kJ/mol (298 K, assessed from high-temperature oxygen equilibrium measurements).", "Measured on Pu2O3 (β (A), La2O3 type hexagonal, P-3m1): formation enthalpy -1656 kJ/mol.", "Measured on Pu2O3 (P-3m1): volume 15.21 Å³/atom (diffraction).", "Measured on Pu2O3 (P-3m1): volume 15.10 Å³/atom (diffraction)."], "notes_on_the_results": {"notes": ["Through its 6 O, each Pu shares edges with 6 Pu, and corners with 6 Pu (Pu–O–Pu 122 to 123°).", "Another structure of this formula, a measured one (COD 1530380) in space group P-3m1, lies 45 meV per atom above the crystal.", "The relaxed crystal is itself among the listed phases, one from the Materials Project, and the Materials Project or the COD lists a sample in its space group.", "An order of the f orbitals shifts atoms by up to 0.02 Å, which is averaged out in the structure that is given. Before that averaging, Pu1 has 6 O (2 at 2.37, 2 at 2.38 and 2 at 2.40 Å).", "Occupations of the f shells' natural orbitals, out of 1 for each spin, with U = 1 eV on Pu: Pu1, majority 0.99 × 3, 0.98 × 2, 0.10, 0.07 and minority 0.06, 0.04, 0.03, 0.02 × 2, 0.01, 0.00; Pu2, majority 0.99 × 2, 0.98 × 2, 0.95, 0.10, 0.07 and minority 0.06, 0.04, 0.03, 0.02 × 2, 0.01 × 2. These 5f orbitals are found without spin–orbit coupling, which would mix them, so the real states are combinations of them.", "The electrons with a U may settle in several states, and this is the lowest that a search found in this cell. The orbitals with a U have less symmetry than the starting structure, and the atoms were free to follow.", "The band gap is indirect, from H to Γ. Both edges of the gap belong to the majority spin. The least direct gap within one spin lies at Γ.", "Spin–orbit coupling changes the gap by at most a third, and on average narrows the direct gaps by under a third of the least one, so the bands are taken not to be inverted by it. Its band edges weren't searched for again with spin–orbit coupling, so its gap with that may be too wide."]}, "run_times": {"relaxation_and_ground_state": ["The learned potential PET-OMat, first guess at the structure, which DFT may not use (40 atoms): 9 s on 4 vCPUs (AMD EPYC).", "r²SCAN+U single point, 94 runs (spin-polarised): from 85 s (40 atoms, 3×3×3 k-mesh) to 22 min (80 atoms, 16 k-points, light settings) on 16 vCPUs (AMD EPYC), summing to 7.5 h.", "r²SCAN+U single point, 2 runs (40 atoms, 2×2×2 k-mesh, spin-polarised, light settings): 3.1 to 4.1 min each on 4 vCPUs (AMD EPYC).", "r²SCAN+U search for the lowest filling of the orbitals, 2 runs (40 atoms, spin-polarised, light settings): 7.7 min (4 k-points) and 18 min (2×2×2 k-mesh) on 16 vCPUs (AMD EPYC).", "r²SCAN+U search for the lowest filling of the orbitals (40 atoms, 4 k-points, spin-polarised, light settings): 3.2 min on 4 vCPUs (AMD EPYC).", "r²SCAN+U relaxation, 8 runs (40 atoms, spin-polarised): from 10 min (3×3×3 k-mesh, 5 steps) to 98 min (4×4×4 k-mesh, 6 steps) on 16 vCPUs (AMD EPYC), summing to 4.9 h.", "r²SCAN+U single point with band energies, 3 runs (40 atoms, spin-polarised): from 3.0 min (24 k-points, bands at 14 k-points) to 8.7 min (4×4×4 k-mesh, bands at 77 k-points) on 16 vCPUs (AMD EPYC), summing to 17 min.", "r²SCAN+U+SOC single point with band energies, with its SCF unconverged, 2 runs (40 atoms, 24 k-points, bands at 14 k-points): 58 min to 1.7 h each on 16 vCPUs (AMD EPYC).", "r²SCAN+U+SOC single point with band energies (40 atoms, 24 k-points, bands at 14 k-points): 83 min on 32 vCPUs (Intel Xeon).", "Together these used 296 vCPU-hours."]}}